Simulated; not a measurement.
{"formula": "C10H14B2Cl4MnN2O4", "space_group": "P-1", "property": "magnetic ground state among collinear orders", "method": {"name": "r²SCAN+rVV10", "program": "dft", "known_error": "On insulators without a U in our tests, it told rightly whether a magnet has a net moment or is an antiferromagnet in 124 of 135, missed measured ordered moments by 0.4 μB on average, and gave an order to 9 of 22 that really have none. Its competing phases and elements may have used one too. Put on one zero, their energies agreed within 0.13 meV per atom in nine of ten, but about one magnetic run in fifty ended in another state."}, "notes": ["The moments are spins alone, and a site's is that within a sphere whose radius is about 0.4 of its atom's shortest bond.", "A label such as Cl2 counts that element's sites, in the structure's order.", "Without a U, the gap in r²SCAN+rVV10 of a compound with moments on an open d shell can be several times too narrow."], "caution": "Some of these results are doubtful; see the notes after them.", "values": {"magnetic_order": "antiferromagnetic", "kind_of_order_is_decided_in_this_method": true, "net_moment_μB_per_formula_unit": 0.0, "site_moments_μB": {"Mn": [4.42, -4.42], "Cl2": [0.06, -0.06, 0.0]}, "list_of_orders": [{"order": "the ground state's order (spins opposed in half of the Mn–Mn pairs at 3.68 Å, all at 7.84 Å and all at 13.96 Å)", "energy_meV_per_magnetic_atom": -1.1}, {"order": "spins opposed in all of the Mn–Mn pairs at 3.68 Å, all at 7.84 Å and none at 13.96 Å", "energy_meV_per_magnetic_atom": -0.6}, {"order": "spins opposed in all of the Mn–Mn pairs at 3.68 Å, all at 7.84 Å and all at 13.96 Å", "energy_meV_per_magnetic_atom": -0.6}, {"order": "spins opposed in all of the Mn–Mn pairs at 3.68 Å, none at 7.84 Å and none at 13.96 Å", "energy_meV_per_magnetic_atom": -0.5}, {"order": "parallel spins", "energy_meV_per_magnetic_atom": 0}]}, "structure": {"cell": {"a": 3.678, "b": 7.844, "c": 13.992, "alpha": 84.79, "beta": 81.95, "gamma": 79.9}, "sites": [["N", "2i", 0.4796, 0.3816, 0.7826], ["H", "2i", 0.0509, 0.0438, 0.309], ["H", "2i", 0.1118, 0.1102, 0.5451], ["H", "2i", 0.3057, 0.5137, 0.4508], ["H", "2i", 0.325, 0.2258, 0.2009], ["H", "2i", 0.4069, 0.2774, 0.827], ["H", "2i", 0.5075, 0.7559, 0.3369], ["H", "2i", 0.4759, 0.5213, 0.9006], ["Mn", "1a", 0, 0, 0], ["B", "2i", 0.1855, 0.1925, 0.4078], ["C", "2i", 0.303, 0.3469, 0.3361], ["C", "2i", 0.356, 0.499, 0.3738], ["C", "2i", 0.3605, 0.3386, 0.2357], ["C", "2i", 0.4639, 0.6345, 0.3131], ["C", "2i", 0.4725, 0.4767, 0.1774], ["O", "2i", 0.0682, 0.0524, 0.3782], ["O", "2i", 0.2005, 0.2055, 0.5029], ["Cl", "2i", 0.0913, 0.0398, 0.8148], ["Cl", "2i", 0.397, 0.2248, 0.0029]], "relaxed_in": "r²SCAN+rVV10", "starting_structure": "a measured one from the Crystallography Open Database"}, "ground_state": {"method": "r²SCAN+rVV10", "program": "dft", "energy_above_hull_meV_per_atom": 183}, "notes_on_the_results": {"notes": ["By their coarse meshes of k-points, the list's energies can be several meV off.", "Spins are opposed in half of the Mn–Mn pairs at 3.68 Å.", "This is the lowest state found from nine collinear starts. The list's distances and energies, per Mn, are from rougher runs with fewer k-points, on the structure relaxed from parallel spins. With the two compared states relaxed and with the full k-points, this state lies 1.1 meV per Mn below parallel spins. The list leaves out further states, from −0.5 up.", "Holding a net 1 μB per Mn in place of 5 costs 2.2 eV with no atom moved, so that wasn't relaxed. Holding a net 3 μB per Mn in place of 5 costs 1.9 eV with no atom moved, so that wasn't relaxed."]}}